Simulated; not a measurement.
{"formula": "KCeSiSe4", "space_group": "P2_1", "property": "magnetic ground state among collinear orders", "method": {"name": "r²SCAN+rVV10", "program": "dft", "known_error": "On compounds of Ce, Yb and the actinides in our tests, it told rightly whether a magnet has a net moment or is an antiferromagnet in 29 of 41, and gave moments to 30 of 43 that have no magnetic order. Its competing phases and elements may have used any of our builds. Put on one zero, their energies agreed within 0.13 meV per atom in nine of ten, but about one magnetic run in fifty ended in another state."}, "notes": ["The moments are spins alone, and a site's is that within a sphere whose radius is about 0.4 of its atom's shortest bond.", "r²SCAN leaves the 4f electron of trivalent Ce at the Fermi level, which can make an insulator a metal. A partly filled 4f shell has several states in r²SCAN, and a calculation can end in one that is up to 0.1 eV per atom above the lowest.", "The moment on Ce is the spin alone, without the orbital moment, which opposes the spin and is usually larger."], "caution": "Some of these results are doubtful; see the notes after them.", "values": {"magnetic_order": "ferromagnetic", "kind_of_order_is_decided_in_this_method": false, "net_moment_μB_per_formula_unit": 1.0, "magnetisation_T": 0.058, "site_moments_μB": {"Ce": 1.01}, "list_of_orders": [{"order": "spins opposed in none of the Ce–Ce pairs at 4.60 Å, all at 5.32 Å and all at 8.37 Å", "energy_meV_per_magnetic_atom": -2.9}, {"order": "spins opposed in none of the Ce–Ce pairs at 4.60 Å, all at 5.32 Å and none at 8.37 Å", "energy_meV_per_magnetic_atom": -2.5}, {"order": "spins opposed in all of the Ce–Ce pairs at 4.60 Å, none at 5.32 Å and none at 8.37 Å", "energy_meV_per_magnetic_atom": -2.4}, {"order": "parallel spins", "energy_meV_per_magnetic_atom": 0}]}, "structure": {"cell": {"a": 6.785, "b": 6.959, "c": 8.877, "beta": 107.9}, "sites": [["K", "2a", 0.2357, 0, 0.435], ["Ce", "2a", 0.2668, 0.9863, 0.9449], ["Si", "2a", 0.2868, 0.5202, 0.1862], ["Se", "2a", 0.092, 0.5207, 0.35], ["Se", "2a", 0.092, 0.561, 0.9288], ["Se", "2a", 0.4745, 0.2602, 0.7635], ["Se", "2a", 0.4857, 0.2512, 0.2222]], "relaxed_in": "r²SCAN+rVV10", "starting_structure": "a calculated one from the Open Quantum Materials Database"}, "ground_state": {"method": "r²SCAN+rVV10", "program": "dft", "energy_above_hull_meV_per_atom": 0}, "notes_on_the_results": {"notes": ["By their coarse meshes of k-points, the list's energies can be several meV off.", "The magnetic order is undecided, since the lowest states are too close to rank with confidence. One of them has opposed spins and no net moment, and the values are for another.", "This is the lowest state found from 11 collinear starts. The list's distances and energies, per Ce, are from rougher runs with fewer k-points, on the structure relaxed from parallel spins. With the full k-points, and relaxed only where that promised a gain, the best other state lies 0.2 meV per Ce higher. The list leaves out further states, from 0.0 up.", "Beside the open 4f shell of trivalent Ce, the gap in r²SCAN+rVV10 usually opens at the 4f levels, and one of this size was typically a third of HSE06's in our tests."]}}